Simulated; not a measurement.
{"formula": "La2Rh4GaAs3", "space_group": "P-4m2", "property": "electric field gradients and quadrupole couplings", "method": {"name": "r²SCAN", "program": "dft", "known_error": "In our tests on 74 crystals, none a known magnet or with a U, 83 quadrupole couplings lay typically 10% from the measured ones, but small ones can be far off, and in four salts with nearly degenerate d orbitals Fe's Mössbauer splittings were mostly 1.6 to 3 times too large."}, "notes": ["The gradients are for atoms at rest. Vzz is the tensor's principal value of largest size. A coupling is the size of eQVzz/h, for the isotope's tabulated quadrupole moment Q (Stone, IAEA, INDC(NDS)-0833, 2021). A site's number counts its element's sites in the structure's order.", "The gradients are those of the magnetic state, whose order, uneven filling of the orbitals or slight distortion can give a site a gradient or an asymmetry that the structure's symmetry forbids. Where it makes a site's atoms differ, the largest is given. An NQR line leaves out the hyperfine field of that order, which would split it."], "caution": "Some of these results are doubtful; see the notes after them.", "values": {"sites": {"La": {"Vzz_1e21_V_per_m2": -3.0, "asymmetry": 0.32, "isotope": "139La", "quadrupole_coupling_size_MHz": 14.9, "highest_NQR_line_MHz": 3.17}, "Rh1": {"Vzz_1e21_V_per_m2": -3.03, "asymmetry": 0.0}, "Rh2": {"Vzz_1e21_V_per_m2": -2.26, "asymmetry": 0.0}, "Rh3": {"Vzz_1e21_V_per_m2": 5.75, "asymmetry": 0.05}, "Ga": {"Vzz_1e21_V_per_m2": -5.81, "asymmetry": 0.0, "isotope": "69Ga", "quadrupole_coupling_size_MHz": 24.0, "highest_NQR_line_MHz": 12.0}, "As1": {"Vzz_1e21_V_per_m2": -5.9, "asymmetry": 0.0, "Vzz_axis": "along c", "isotope": "75As", "quadrupole_coupling_size_MHz": 44.4, "highest_NQR_line_MHz": 22.2}, "As2": {"Vzz_1e21_V_per_m2": -2.23, "asymmetry": 0.12, "Vzz_axis": "along c (towards a neighbouring Rh)", "isotope": "75As", "quadrupole_coupling_size_MHz": 16.8, "highest_NQR_line_MHz": 8.42}}}, "structure": {"cell": {"a": 4.273, "c": 10.146}, "sites": [["La", "2g", 0, 0.5, 0.2543], ["Rh", "1a", 0, 0, 0], ["Rh", "1b", 0.5, 0.5, 0], ["Rh", "2g", 0, 0.5, 0.6258], ["Ga", "1c", 0.5, 0.5, 0.5], ["As", "1d", 0, 0, 0.5], ["As", "2g", 0, 0.5, 0.8673]], "relaxed_in": "r²SCAN", "starting_structure": "a calculated one from the Alexandria database"}, "ground_state": {"method": "r²SCAN", "program": "dft", "energy_above_hull_meV_per_atom": 51, "magnetic_order": "antiferromagnetic", "kind_of_order_is_decided_in_this_method": false}, "notes_on_the_results": {"notes": ["At As2, a coarser mesh of k-points changes the gradient by 5%.", "By Löwdin's projections, As1's p orbital along the axis of Vzz holds 1.24 electrons, and the two across it 1.13 each on average; As2's p orbital along the axis of Vzz holds 1.19 electrons, and the two across it 1.19 each on average. These counts move charge from anions to cations, so they compare only between sites with like neighbours, and to about 0.03 electron. In our tests an imbalance of under 0.2 electron followed the gradient poorly.", "At La, Rh1, Rh2, Rh3 and Ga, a coarser mesh of k-points may change the gradient by up to a quarter, or by 0.04 × 10²¹ V/m² where it is small.", "The remaining notes are on the crystal's structure and ground state.", "The magnetic order is undecided, since the lowest states are too close to rank with confidence. Only some starts reach its moments, and DFT often gives such a metal moments that the real one lacks, so this one's may not be real."]}, "run_times": {"this_property": ["r²SCAN single point with electric field gradients, 2 runs (20 atoms, spin-polarised): 52 s (256 k-points) and 66 s (484 k-points) on 16 vCPUs (AMD EPYC).", "r²SCAN single point (20 atoms, 256 k-points, spin-polarised): 63 s on 16 vCPUs (AMD EPYC).", "Together these used 48 vCPU-minutes."]}}